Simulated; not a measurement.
{"material": "amorphous BLaO₃ on 4H-SiC", "family": "amorphous insulators on GaN and silicon carbide", "design": {"channel": "4H-SiC", "host": "La", "guest": "B", "share": 0.5, "nitrogen": 0}, "what": "one periodic stack of amorphous BLaO₃ and 4H-SiC(0001), with two interfaces", "formula": "La20B20C120H24O72Si120", "method": "Quenched from the melt with the learned potential PET-MAD, and partly relaxed in r²SCAN with the channel's inner planes held. The barriers use this stack's line-up, HSE06 edges for the channel, and dielectric-dependent PBE0 edges for the vibrating glass. The channel is two mirrored halves, whose backs are capped with hydrogen and face each other across a gap.", "check_against_measurements": {"summary": "Barriers for holes were compared with 18 photoemission values from three groups, mostly of simple oxides on GaN. A change of insulator within one group's values was 0.63 eV off, against 1.03 eV for predicting no change, but among the metal oxides alone it was hardly better than predicting no change. Barriers for electrons failed the same check (1.6 eV off, no better than no change), and oxynitrides, the interface's own dipole and the other properties are unchecked.", "properties": {"barrier for holes": {"bar": "missed, with an error in a change of 0.63 eV, where 0.5 was allowed and predicting no change gives 1.03", "least_change_taken_as_resolved": "0.65 eV"}}, "failed": {"barrier for electrons": "an error in a change of 1.63 eV, against a bar of 0.50 and 1.60 for predicting no change"}}, "known_limit": "Against 12 measured cases on GaN and SiC, ten of this method's conduction edges were within about 0.8 eV, as often high as low. MgO's was about 3 eV too low, and that of an oxide of Al and Ti 1.5 eV too high. So a change in the barrier for electrons between insulators was no better than predicting none.", "caveats": ["By our own rule, a cell is partly crystallised if its cations' strongest Bragg peak is over half a perfect crystal's. Glassy ones have 0.15 to 0.4 of it, and some lie between.", "The hybrid's gaps of these glasses can miss those of real films by about 2 eV either way. Silica's is 9.9 eV against a measured 8.9 (Afanas'ev and Stesmans, 2000), and MgO's barriers on GaN are 2.3 eV for holes and 0.1 for electrons, against a measured 1.2 and 2.8 (Supardan and colleagues, 2019)."], "quench_ps": 14.4, "partly_crystallised": false, "strongest_bragg_peak_of_the_cations": 0.243, "barriers_ev": {"electrons": 1.573, "holes": 2.061}, "r2scan_gap_at_one_k_point_ev": 2.227, "largest_force_left_ev_angstrom": 0.253, "structure_from_learned_potential": {"lattice_angstrom": [[9.228, 5.328, 0.0], [-9.228, 5.328, 0.0], [0.0, 0.0, 45.498]], "sites_fractional": [["Si", 0.0062, 0.5075, 0.603], ["Si", 0.1674, 0.831, 0.6018], ["Si", 0.0003, 0.9991, 0.6031], ["Si", 0.1655, 0.3323, 0.6011], ["Si", 0.3291, 0.6656, 0.6007], ["Si", 0.3312, 0.172, 0.6002], ["Si", 0.4906, 0.4932, 0.6026], ["Si", 0.6683, 0.829, 0.6014], ["Si", 0.5024, 0.9975, 0.604], ["Si", 0.6642, 0.3316, 0.6035], ["Si", 0.8295, 0.6655, 0.6022], ["Si", 0.8345, 0.1684, 0.6043], ["C", 0.1668, 0.6681, 0.5866], ["C", 0.3344, 0.0022, 0.59], ["C", 0.163, 0.1653, 0.5872], ["C", 0.3306, 0.4997, 0.5878], ["C", 0.5011, 0.8313, 0.5891], ["C", 0.5005, 0.3343, 0.5879], ["C", 0.6615, 0.6603, 0.5884], ["C", 0.8329, 0.9996, 0.5893], ["C", 0.6666, 0.1658, 0.5896], ["C", 0.8341, 0.5, 0.5901], ["C", 0.9991, 0.8315, 0.5893], ["C", 0.0, 0.3363, 0.5897], ["Si", 0.1662, 0.6665, 0.5461], ["Si", 0.3338, 0.0006, 0.5474], ["Si", 0.1655, 0.1661, 0.5464], ["Si", 0.3329, 0.5, 0.5466], ["Si", 0.5005, 0.8333, 0.5471], ["Si", 0.5005, 0.3339, 0.5467], ["Si", 0.6653, 0.665, 0.5469], ["Si", 0.8333, 0.0003, 0.5474], ["Si", 0.6666, 0.1663, 0.5477], ["Si", 0.8336, 0.5, 0.5476], ["Si", 0.9998, 0.833, 0.5473], ["Si", 0.9998, 0.334, 0.5475], ["C", 0.1667, 0.5, 0.5333], ["C", 0.3333, 0.8333, 0.5333], ["C", 0.1667, 1.0, 0.5333], ["C", 0.3333, 0.3333, 0.5333], ["C", 0.5, 0.6667, 0.5333], ["C", 0.5, 0.1667, 0.5333], ["C", 0.6667, 0.5, 0.5333], ["C", 0.8333, 0.8333, 0.5333], ["C", 0.6667, 1.0, 0.5333], ["C", 0.8333, 0.3333, 0.5333], ["C", 0.0, 0.6667, 0.5333], ["C", 0.0, 0.1667, 0.5333], ["Si", 0.1667, 0.5, 0.4916], ["Si", 0.3333, 0.8333, 0.4916], ["Si", 0.1667, 1.0, 0.4916], ["Si", 0.3333, 0.3333, 0.4916], ["Si", 0.5, 0.6667, 0.4916], ["Si", 0.5, 0.1667, 0.4916], ["Si", 0.6667, 0.5, 0.4916], ["Si", 0.8333, 0.8333, 0.4916], ["Si", 0.6667, 1.0, 0.4916], ["Si", 0.8333, 0.3333, 0.4916], ["Si", 0.0, 0.6667, 0.4916], ["Si", 0.0, 0.1667, 0.4916], ["C", 0.1667, 0.6667, 0.4778], ["C", 0.3333, 0.0, 0.4778], ["C", 0.1667, 0.1667, 0.4778], ["C", 0.3333, 0.5, 0.4778], ["C", 0.5, 0.8333, 0.4778], ["C", 0.5, 0.3333, 0.4778], ["C", 0.6667, 0.6667, 0.4778], ["C", 0.8333, 0.0, 0.4778], ["C", 0.6667, 0.1667, 0.4778], ["C", 0.8333, 0.5, 0.4778], ["C", 0.0, 0.8333, 0.4778], ["C", 0.0, 0.3333, 0.4778], ["Si", 0.1667, 0.6667, 0.4363], ["Si", 0.3333, 0.0, 0.4363], ["Si", 0.1667, 0.1667, 0.4363], ["Si", 0.3333, 0.5, 0.4363], ["Si", 0.5, 0.8333, 0.4363], ["Si", 0.5, 0.3333, 0.4363], ["Si", 0.6667, 0.6667, 0.4363], ["Si", 0.8333, 0.0, 0.4363], ["Si", 0.6667, 0.1667, 0.4363], ["Si", 0.8333, 0.5, 0.4363], ["Si", 0.0, 0.8333, 0.4363], ["Si", 0.0, 0.3333, 0.4363], ["C", 1.0, 0.5, 0.4226], ["C", 0.1667, 0.8333, 0.4226], ["C", 0.0, 0.0, 0.4226], ["C", 0.1667, 0.3333, 0.4226], ["C", 0.3333, 0.6667, 0.4226], ["C", 0.3333, 0.1667, 0.4226], ["C", 0.5, 0.5, 0.4226], ["C", 0.6667, 0.8333, 0.4226], ["C", 0.5, 1.0, 0.4226], ["C", 0.6667, 0.3333, 0.4226], ["C", 0.8333, 0.6667, 0.4226], ["C", 0.8333, 0.1667, 0.4226], ["Si", 1.0, 0.5, 0.381], ["Si", 0.1667, 0.8333, 0.381], ["Si", 0.0, 0.0, 0.381], ["Si", 0.1667, 0.3333, 0.381], ["Si", 0.3333, 0.6667, 0.381], ["Si", 0.3333, 0.1667, 0.381], ["Si", 0.5, 0.5, 0.381], ["Si", 0.6667, 0.8333, 0.381], ["Si", 0.5, 1.0, 0.381], ["Si", 0.6667, 0.3333, 0.381], ["Si", 0.8333, 0.6667, 0.381], ["Si", 0.8333, 0.1667, 0.381], ["C", 0.1667, 0.6667, 0.3671], ["C", 0.3333, 0.0, 0.3671], ["C", 0.1667, 0.1667, 0.3671], ["C", 0.3333, 0.5, 0.3671], ["C", 0.5, 0.8333, 0.3671], ["C", 0.5, 0.3333, 0.3671], ["C", 0.6667, 0.6667, 0.3671], ["C", 0.8333, 0.0, 0.3671], ["C", 0.6667, 0.1667, 0.3671], ["C", 0.8333, 0.5, 0.3671], ["C", 0.0, 0.8333, 0.3671], ["C", 0.0, 0.3333, 0.3671], ["H", 0.1667, 0.6667, 0.3436], ["H", 0.3333, 0.0, 0.3436], ["H", 0.1667, 0.1667, 0.3436], ["H", 0.3333, 0.5, 0.3436], ["H", 0.5, 0.8333, 0.3436], ["H", 0.5, 0.3333, 0.3436], ["H", 0.6667, 0.6667, 0.3436], ["H", 0.8333, 0.0, 0.3436], ["H", 0.6667, 0.1667, 0.3436], ["H", 0.8333, 0.5, 0.3436], ["H", 0.0, 0.8333, 0.3436], ["H", 0.0, 0.3333, 0.3436], ["Si", 0.9908, 0.4955, 0.9995], ["Si", 0.1644, 0.8305, 0.0026], ["Si", 0.0021, 0.0052, 0.9988], ["Si", 0.1688, 0.3345, 0.9971], ["Si", 0.3273, 0.6708, 0.9992], ["Si", 0.3333, 0.1653, 0.9998], ["Si", 0.5041, 0.5079, 0.9993], ["Si", 0.6677, 0.8398, 0.0006], ["Si", 0.5008, 0.0024, 0.0081], ["Si", 0.6711, 0.341, 0.999], ["Si", 0.8355, 0.6763, 0.9985], ["Si", 0.8346, 0.1662, 0.9997], ["C", 0.1604, 0.6621, 0.0141], ["C", 0.3324, 0.9992, 0.0148], ["C", 0.1691, 0.1701, 0.0133], ["C", 0.3335, 0.5051, 0.0118], ["C", 0.4964, 0.8333, 0.0144], ["C", 0.5013, 0.336, 0.0124], ["C", 0.6683, 0.6722, 0.0139], ["C", 0.8354, 0.0027, 0.0142], ["C", 0.6679, 0.1709, 0.0134], ["C", 0.8321, 0.5054, 0.0137], ["C", 0.0025, 0.8388, 0.0138], ["C", 0.0012, 0.3341, 0.0129], ["Si", 0.1647, 0.6645, 0.0556], ["Si", 0.3326, 0.0, 0.0566], ["Si", 0.1667, 0.1677, 0.0548], ["Si", 0.3328, 0.5005, 0.0544], ["Si", 0.4991, 0.8322, 0.0563], ["Si", 0.5006, 0.3346, 0.0547], ["Si", 0.6674, 0.6674, 0.0551], ["Si", 0.8347, 0.0006, 0.0553], ["Si", 0.6677, 0.1682, 0.056], ["Si", 0.833, 0.5015, 0.0551], ["Si", 0.9996, 0.8341, 0.0553], ["Si", 0.001, 0.3334, 0.0547], ["C", 0.1667, 0.5, 0.0691], ["C", 0.3333, 0.8333, 0.0691], ["C", 0.1667, 1.0, 0.0691], ["C", 0.3333, 0.3333, 0.0691], ["C", 0.5, 0.6667, 0.0691], ["C", 0.5, 0.1667, 0.0691], ["C", 0.6667, 0.5, 0.0691], ["C", 0.8333, 0.8333, 0.0691], ["C", 0.6667, 1.0, 0.0691], ["C", 0.8333, 0.3333, 0.0691], ["C", 0.0, 0.6667, 0.0691], ["C", 0.0, 0.1667, 0.0691], ["Si", 0.1667, 0.5, 0.1107], ["Si", 0.3333, 0.8333, 0.1107], ["Si", 0.1667, 1.0, 0.1107], ["Si", 0.3333, 0.3333, 0.1107], ["Si", 0.5, 0.6667, 0.1107], ["Si", 0.5, 0.1667, 0.1107], ["Si", 0.6667, 0.5, 0.1107], ["Si", 0.8333, 0.8333, 0.1107], ["Si", 0.6667, 1.0, 0.1107], ["Si", 0.8333, 0.3333, 0.1107], ["Si", 0.0, 0.6667, 0.1107], ["Si", 0.0, 0.1667, 0.1107], ["C", 0.1667, 0.6667, 0.1245], ["C", 0.3333, 0.0, 0.1245], ["C", 0.1667, 0.1667, 0.1245], ["C", 0.3333, 0.5, 0.1245], ["C", 0.5, 0.8333, 0.1245], ["C", 0.5, 0.3333, 0.1245], ["C", 0.6667, 0.6667, 0.1245], ["C", 0.8333, 0.0, 0.1245], ["C", 0.6667, 0.1667, 0.1245], ["C", 0.8333, 0.5, 0.1245], ["C", 0.0, 0.8333, 0.1245], ["C", 0.0, 0.3333, 0.1245], ["Si", 0.1667, 0.6667, 0.166], ["Si", 0.3333, 0.0, 0.166], ["Si", 0.1667, 0.1667, 0.166], ["Si", 0.3333, 0.5, 0.166], ["Si", 0.5, 0.8333, 0.166], ["Si", 0.5, 0.3333, 0.166], ["Si", 0.6667, 0.6667, 0.166], ["Si", 0.8333, 0.0, 0.166], ["Si", 0.6667, 0.1667, 0.166], ["Si", 0.8333, 0.5, 0.166], ["Si", 0.0, 0.8333, 0.166], ["Si", 0.0, 0.3333, 0.166], ["C", 1.0, 0.5, 0.1797], ["C", 0.1667, 0.8333, 0.1797], ["C", 0.0, 0.0, 0.1797], ["C", 0.1667, 0.3333, 0.1797], ["C", 0.3333, 0.6667, 0.1797], ["C", 0.3333, 0.1667, 0.1797], ["C", 0.5, 0.5, 0.1797], ["C", 0.6667, 0.8333, 0.1797], ["C", 0.5, 1.0, 0.1797], ["C", 0.6667, 0.3333, 0.1797], ["C", 0.8333, 0.6667, 0.1797], ["C", 0.8333, 0.1667, 0.1797], ["Si", 1.0, 0.5, 0.2214], ["Si", 0.1667, 0.8333, 0.2214], ["Si", 0.0, 0.0, 0.2214], ["Si", 0.1667, 0.3333, 0.2214], ["Si", 0.3333, 0.6667, 0.2214], ["Si", 0.3333, 0.1667, 0.2214], ["Si", 0.5, 0.5, 0.2214], ["Si", 0.6667, 0.8333, 0.2214], ["Si", 0.5, 1.0, 0.2214], ["Si", 0.6667, 0.3333, 0.2214], ["Si", 0.8333, 0.6667, 0.2214], ["Si", 0.8333, 0.1667, 0.2214], ["C", 0.1667, 0.6667, 0.2352], ["C", 0.3333, 0.0, 0.2352], ["C", 0.1667, 0.1667, 0.2352], ["C", 0.3333, 0.5, 0.2352], ["C", 0.5, 0.8333, 0.2352], ["C", 0.5, 0.3333, 0.2352], ["C", 0.6667, 0.6667, 0.2352], ["C", 0.8333, 0.0, 0.2352], ["C", 0.6667, 0.1667, 0.2352], ["C", 0.8333, 0.5, 0.2352], ["C", 0.0, 0.8333, 0.2352], ["C", 0.0, 0.3333, 0.2352], ["H", 0.1667, 0.6667, 0.2587], ["H", 0.3333, 0.0, 0.2587], ["H", 0.1667, 0.1667, 0.2587], ["H", 0.3333, 0.5, 0.2587], ["H", 0.5, 0.8333, 0.2587], ["H", 0.5, 0.3333, 0.2587], ["H", 0.6667, 0.6667, 0.2587], ["H", 0.8333, 0.0, 0.2587], ["H", 0.6667, 0.1667, 0.2587], ["H", 0.8333, 0.5, 0.2587], ["H", 0.0, 0.8333, 0.2587], ["H", 0.0, 0.3333, 0.2587], ["O", 0.35, 0.5257, 0.7016], ["O", 0.8328, 0.3496, 0.92], ["B", 0.1667, 0.0275, 0.7344], ["B", 0.6536, 0.1239, 0.7006], ["O", 0.2602, 0.0219, 0.7141], ["B", 0.4768, 0.0317, 0.832], ["O", 0.1759, 0.3278, 0.9611], ["La", 0.9151, 0.1463, 0.7522], ["O", 0.7468, 0.5278, 0.8631], ["O", 0.9007, 0.2, 0.8727], ["O", 0.0363, 0.0148, 0.7267], ["La", 0.3838, 0.066, 0.6698], ["O", 0.6441, 0.9923, 0.7583], ["O", 0.0369, 0.5455, 0.6393], ["O", 0.8016, 0.1848, 0.7016], ["O", 0.9622, 0.4773, 0.9633], ["O", 0.0029, 0.9981, 0.6386], ["O", 0.4506, 0.4659, 0.6385], ["O", 0.536, 0.3241, 0.7577], ["B", 0.3058, 0.3682, 0.7899], ["O", 0.9172, 0.5829, 0.7652], ["O", 0.8442, 0.7001, 0.9634], ["O", 0.6918, 0.4877, 0.7203], ["O", 0.8921, 0.4008, 0.8348], ["O", 0.4567, 0.0648, 0.8037], ["B", 0.1334, 0.7046, 0.7035], ["O", 0.5196, 0.7573, 0.7366], ["B", 0.8979, 0.4509, 0.7584], ["B", 0.4077, 0.6116, 0.8879], ["La", 0.0364, 0.8731, 0.9276], ["O", 0.8349, 0.6735, 0.906], ["O", 0.475, 0.7575, 0.8919], ["O", 0.8101, 0.6704, 0.6386], ["B", 0.2595, 0.3813, 0.6982], ["O", 0.7173, 0.7215, 0.6821], ["O", 0.8406, 0.0082, 0.8025], ["O", 0.5127, 0.516, 0.9637], ["B", 0.1783, 0.6792, 0.6482], ["La", 0.0802, 0.3603, 0.8373], ["O", 0.6524, 0.8529, 0.9661], ["O", 0.2105, 0.7397, 0.7293], ["La", 0.9782, 0.1298, 0.6741], ["La", 0.2133, 0.0434, 0.8153], ["O", 0.4716, 0.5338, 0.898], ["B", 0.2243, 0.7247, 0.8033], ["B", 0.2373, 0.7556, 0.9496], ["O", 0.1791, 0.811, 0.6376], ["O", 0.304, 0.666, 0.6366], ["B", 0.8302, 0.3884, 0.9482], ["La", 0.7362, 0.2853, 0.8708], ["B", 0.6383, 0.8968, 0.7363], ["La", 0.9025, 0.6187, 0.8163], ["La", 0.8487, 0.7427, 0.729], ["La", 0.2537, 0.7522, 0.8711], ["La", 0.4922, 0.7506, 0.6789], ["La", 0.3789, 0.319, 0.9329], ["B", 0.2683, 0.2033, 0.8777], ["O", 0.8284, 0.1675, 0.9646], ["La", 0.7683, 0.9481, 0.8599], ["O", 0.547, 0.9783, 0.7025], ["B", 0.5312, 0.3587, 0.7865], ["O", 0.5967, 0.2146, 0.6973], ["O", 0.1758, 0.8228, 0.9665], ["O", 0.2052, 0.03, 0.7635], ["O", 0.9977, 0.407, 0.7616], ["O", 0.7658, 0.9274, 0.7232], ["O", 0.1849, 0.6118, 0.8223], ["O", 0.5005, 0.9821, 0.6395], ["O", 0.6378, 0.4437, 0.8047], ["O", 0.3356, 0.1438, 0.9648], ["O", 0.3865, 0.2996, 0.7977], ["B", 0.8624, 0.6332, 0.8799], ["O", 0.0045, 0.0109, 0.963], ["O", 0.313, 0.6973, 0.9632], ["O", 0.4168, 0.2604, 0.8818], ["O", 0.2117, 0.6987, 0.6793], ["O", 0.9498, 0.8883, 0.826], ["O", 0.6098, 0.7168, 0.8374], ["O", 0.7624, 0.3427, 0.748], ["O", 0.848, 0.9427, 0.9062], ["O", 0.1317, 0.3166, 0.714], ["O", 0.3356, 0.7609, 0.7834], ["O", 0.2818, 0.5355, 0.8714], ["La", 0.9636, 0.1836, 0.9263], ["O", 0.0014, 0.6959, 0.8687], ["B", 0.7408, 0.7323, 0.6533], ["La", 0.3995, 0.9762, 0.7523], ["O", 0.6763, 0.8049, 0.638], ["O", 0.2146, 0.7618, 0.9208], ["O", 0.1552, 0.8023, 0.8053], ["O", 0.291, 0.2986, 0.6791], ["O", 0.3572, 0.9845, 0.8507], ["La", 0.2457, 0.5509, 0.7468], ["B", 0.6636, 0.3874, 0.7408], ["B", 0.8736, 0.8979, 0.8026], ["O", 0.8117, 0.7899, 0.7816], ["O", 0.8512, 0.1797, 0.6397], ["O", 0.1759, 0.1421, 0.9015], ["O", 0.6972, 0.348, 0.9628], ["O", 0.3867, 0.5148, 0.7867], ["O", 0.9911, 0.6634, 0.7007], ["B", 0.3191, 0.3313, 0.6478], ["O", 0.3284, 0.202, 0.6361], ["La", 0.5051, 0.47, 0.8473], ["O", 0.6597, 0.3327, 0.6391], ["La", 0.8085, 0.4235, 0.6782], ["La", 0.5685, 0.7795, 0.793], ["La", 0.6585, 0.7211, 0.9299], ["O", 0.1843, 0.3257, 0.6371], ["O", 0.2232, 0.228, 0.851], ["O", 0.16, 0.2891, 0.7891], ["O", 0.6038, 0.0446, 0.843]]}, "structure_after_r2scan": {"lattice_angstrom": [[9.228, 5.328, 0.0], [-9.228, 5.328, 0.0], [0.0, 0.0, 45.498]], "sites_fractional": [["Si", 0.0065, 0.5062, 0.6032], ["Si", 0.1676, 0.83, 0.6021], ["Si", 0.0004, 0.9981, 0.603], ["Si", 0.1677, 0.3326, 0.6011], ["Si", 0.3299, 0.6649, 0.6005], ["Si", 0.3314, 0.1703, 0.6004], ["Si", 0.4928, 0.4933, 0.6018], ["Si", 0.669, 0.8286, 0.602], ["Si", 0.5012, 0.997, 0.6045], ["Si", 0.6628, 0.3303, 0.6035], ["Si", 0.8315, 0.6663, 0.6006], ["Si", 0.8348, 0.1667, 0.6044], ["C", 0.1668, 0.6669, 0.5866], ["C", 0.334, 0.001, 0.59], ["C", 0.1636, 0.1648, 0.5873], ["C", 0.332, 0.4998, 0.5875], ["C", 0.502, 0.8313, 0.5895], ["C", 0.5003, 0.3329, 0.5875], ["C", 0.6626, 0.6611, 0.5881], ["C", 0.8327, 0.9982, 0.5893], ["C", 0.6667, 0.165, 0.59], ["C", 0.8339, 0.4987, 0.5901], ["C", 0.0007, 0.8318, 0.5888], ["C", 0.001, 0.3354, 0.5899], ["Si", 0.1661, 0.6662, 0.5462], ["Si", 0.3337, 0.0004, 0.5476], ["Si", 0.1656, 0.1659, 0.5466], ["Si", 0.333, 0.4999, 0.5465], ["Si", 0.501, 0.8335, 0.5474], ["Si", 0.5004, 0.3334, 0.5467], ["Si", 0.6652, 0.6652, 0.5467], ["Si", 0.833, 0.9998, 0.5475], ["Si", 0.6665, 0.1661, 0.548], ["Si", 0.8337, 0.4994, 0.5476], ["Si", 0.0005, 0.8333, 0.5471], ["Si", 0.0001, 0.3339, 0.5476], ["C", 0.1667, 0.5, 0.5333], ["C", 0.3333, 0.8333, 0.5333], ["C", 0.1667, 1.0, 0.5333], ["C", 0.3333, 0.3333, 0.5333], ["C", 0.5, 0.6667, 0.5333], ["C", 0.5, 0.1667, 0.5333], ["C", 0.6667, 0.5, 0.5333], ["C", 0.8333, 0.8333, 0.5333], ["C", 0.6667, 1.0, 0.5333], ["C", 0.8333, 0.3333, 0.5333], ["C", 0.0, 0.6667, 0.5333], ["C", 0.0, 0.1667, 0.5333], ["Si", 0.1667, 0.5, 0.4916], ["Si", 0.3333, 0.8333, 0.4916], ["Si", 0.1667, 1.0, 0.4916], ["Si", 0.3333, 0.3333, 0.4916], ["Si", 0.5, 0.6667, 0.4916], ["Si", 0.5, 0.1667, 0.4916], ["Si", 0.6667, 0.5, 0.4916], ["Si", 0.8333, 0.8333, 0.4916], ["Si", 0.6667, 1.0, 0.4916], ["Si", 0.8333, 0.3333, 0.4916], ["Si", 0.0, 0.6667, 0.4916], ["Si", 0.0, 0.1667, 0.4916], ["C", 0.1667, 0.6667, 0.4778], ["C", 0.3333, 0.0, 0.4778], ["C", 0.1667, 0.1667, 0.4778], ["C", 0.3333, 0.5, 0.4778], ["C", 0.5, 0.8333, 0.4778], ["C", 0.5, 0.3333, 0.4778], ["C", 0.6667, 0.6667, 0.4778], ["C", 0.8333, 0.0, 0.4778], ["C", 0.6667, 0.1667, 0.4778], ["C", 0.8333, 0.5, 0.4778], ["C", 0.0, 0.8333, 0.4778], ["C", 0.0, 0.3333, 0.4778], ["Si", 0.1667, 0.6667, 0.4363], ["Si", 0.3333, 0.0, 0.4363], ["Si", 0.1667, 0.1667, 0.4363], ["Si", 0.3333, 0.5, 0.4363], ["Si", 0.5, 0.8333, 0.4363], ["Si", 0.5, 0.3333, 0.4363], ["Si", 0.6667, 0.6667, 0.4363], ["Si", 0.8333, 0.0, 0.4363], ["Si", 0.6667, 0.1667, 0.4363], ["Si", 0.8333, 0.5, 0.4363], ["Si", 0.0, 0.8333, 0.4363], ["Si", 0.0, 0.3333, 0.4363], ["C", 1.0, 0.5, 0.4226], ["C", 0.1667, 0.8333, 0.4226], ["C", 0.0, 0.0, 0.4226], ["C", 0.1667, 0.3333, 0.4226], ["C", 0.3333, 0.6667, 0.4226], ["C", 0.3333, 0.1667, 0.4226], ["C", 0.5, 0.5, 0.4226], ["C", 0.6667, 0.8333, 0.4226], ["C", 0.5, 1.0, 0.4226], ["C", 0.6667, 0.3333, 0.4226], ["C", 0.8333, 0.6667, 0.4226], ["C", 0.8333, 0.1667, 0.4226], ["Si", 1.0, 0.5, 0.381], ["Si", 0.1667, 0.8333, 0.381], ["Si", 0.0, 0.0, 0.381], ["Si", 0.1667, 0.3333, 0.381], ["Si", 0.3333, 0.6667, 0.381], ["Si", 0.3333, 0.1667, 0.381], ["Si", 0.5, 0.5, 0.381], ["Si", 0.6667, 0.8333, 0.381], ["Si", 0.5, 1.0, 0.381], ["Si", 0.6667, 0.3333, 0.381], ["Si", 0.8333, 0.6667, 0.381], ["Si", 0.8333, 0.1667, 0.381], ["C", 0.1667, 0.6667, 0.3671], ["C", 0.3333, 0.0, 0.3671], ["C", 0.1667, 0.1667, 0.3671], ["C", 0.3333, 0.5, 0.3671], ["C", 0.5, 0.8333, 0.3671], ["C", 0.5, 0.3333, 0.3671], ["C", 0.6667, 0.6667, 0.3671], ["C", 0.8333, 0.0, 0.3671], ["C", 0.6667, 0.1667, 0.3671], ["C", 0.8333, 0.5, 0.3671], ["C", 0.0, 0.8333, 0.3671], ["C", 0.0, 0.3333, 0.3671], ["H", 0.1667, 0.6667, 0.3436], ["H", 0.3333, 0.0, 0.3436], ["H", 0.1667, 0.1667, 0.3436], ["H", 0.3333, 0.5, 0.3436], ["H", 0.5, 0.8333, 0.3436], ["H", 0.5, 0.3333, 0.3436], ["H", 0.6667, 0.6667, 0.3436], ["H", 0.8333, 0.0, 0.3436], ["H", 0.6667, 0.1667, 0.3436], ["H", 0.8333, 0.5, 0.3436], ["H", 0.0, 0.8333, 0.3436], ["H", 0.0, 0.3333, 0.3436], ["Si", 0.9892, 0.493, 0.9993], ["Si", 0.1638, 0.8297, 0.0028], ["Si", 0.0017, 0.0031, 0.9987], ["Si", 0.1694, 0.333, 0.9971], ["Si", 0.3264, 0.6699, 0.9992], ["Si", 0.332, 0.1633, 0.0002], ["Si", 0.5023, 0.5064, 0.9985], ["Si", 0.6672, 0.8376, 0.0005], ["Si", 0.5, 0.0012, 0.008], ["Si", 0.6691, 0.3384, 0.9992], ["Si", 0.8334, 0.672, 0.9993], ["Si", 0.8349, 0.1648, 0.9988], ["C", 0.1591, 0.6605, 0.0141], ["C", 0.3318, 0.9979, 0.0152], ["C", 0.1681, 0.1681, 0.0135], ["C", 0.3332, 0.5045, 0.0116], ["C", 0.4961, 0.8323, 0.0143], ["C", 0.5002, 0.3352, 0.0123], ["C", 0.6664, 0.6697, 0.0138], ["C", 0.8346, 0.0012, 0.0139], ["C", 0.6678, 0.1694, 0.0131], ["C", 0.8309, 0.5024, 0.014], ["C", 0.001, 0.8365, 0.014], ["C", 0.001, 0.3328, 0.0126], ["Si", 0.1642, 0.6637, 0.0554], ["Si", 0.3326, 0.9997, 0.0567], ["Si", 0.1666, 0.1673, 0.0547], ["Si", 0.3327, 0.5005, 0.0542], ["Si", 0.499, 0.8321, 0.0562], ["Si", 0.5004, 0.3347, 0.0545], ["Si", 0.667, 0.667, 0.055], ["Si", 0.8347, 0.0005, 0.055], ["Si", 0.6676, 0.1677, 0.0558], ["Si", 0.8328, 0.5008, 0.0551], ["Si", 0.9996, 0.8338, 0.0552], ["Si", 0.001, 0.333, 0.0544], ["C", 0.1667, 0.5, 0.0691], ["C", 0.3333, 0.8333, 0.0691], ["C", 0.1667, 1.0, 0.0691], ["C", 0.3333, 0.3333, 0.0691], ["C", 0.5, 0.6667, 0.0691], ["C", 0.5, 0.1667, 0.0691], ["C", 0.6667, 0.5, 0.0691], ["C", 0.8333, 0.8333, 0.0691], ["C", 0.6667, 1.0, 0.0691], ["C", 0.8333, 0.3333, 0.0691], ["C", 0.0, 0.6667, 0.0691], ["C", 0.0, 0.1667, 0.0691], ["Si", 0.1667, 0.5, 0.1107], ["Si", 0.3333, 0.8333, 0.1107], ["Si", 0.1667, 1.0, 0.1107], ["Si", 0.3333, 0.3333, 0.1107], ["Si", 0.5, 0.6667, 0.1107], ["Si", 0.5, 0.1667, 0.1107], ["Si", 0.6667, 0.5, 0.1107], ["Si", 0.8333, 0.8333, 0.1107], ["Si", 0.6667, 1.0, 0.1107], ["Si", 0.8333, 0.3333, 0.1107], ["Si", 0.0, 0.6667, 0.1107], ["Si", 0.0, 0.1667, 0.1107], ["C", 0.1667, 0.6667, 0.1245], ["C", 0.3333, 0.0, 0.1245], ["C", 0.1667, 0.1667, 0.1245], ["C", 0.3333, 0.5, 0.1245], ["C", 0.5, 0.8333, 0.1245], ["C", 0.5, 0.3333, 0.1245], ["C", 0.6667, 0.6667, 0.1245], ["C", 0.8333, 0.0, 0.1245], ["C", 0.6667, 0.1667, 0.1245], ["C", 0.8333, 0.5, 0.1245], ["C", 0.0, 0.8333, 0.1245], ["C", 0.0, 0.3333, 0.1245], ["Si", 0.1667, 0.6667, 0.166], ["Si", 0.3333, 0.0, 0.166], ["Si", 0.1667, 0.1667, 0.166], ["Si", 0.3333, 0.5, 0.166], ["Si", 0.5, 0.8333, 0.166], ["Si", 0.5, 0.3333, 0.166], ["Si", 0.6667, 0.6667, 0.166], ["Si", 0.8333, 0.0, 0.166], ["Si", 0.6667, 0.1667, 0.166], ["Si", 0.8333, 0.5, 0.166], ["Si", 0.0, 0.8333, 0.166], ["Si", 0.0, 0.3333, 0.166], ["C", 1.0, 0.5, 0.1797], ["C", 0.1667, 0.8333, 0.1797], ["C", 0.0, 0.0, 0.1797], ["C", 0.1667, 0.3333, 0.1797], ["C", 0.3333, 0.6667, 0.1797], ["C", 0.3333, 0.1667, 0.1797], ["C", 0.5, 0.5, 0.1797], ["C", 0.6667, 0.8333, 0.1797], ["C", 0.5, 1.0, 0.1797], ["C", 0.6667, 0.3333, 0.1797], ["C", 0.8333, 0.6667, 0.1797], ["C", 0.8333, 0.1667, 0.1797], ["Si", 1.0, 0.5, 0.2214], ["Si", 0.1667, 0.8333, 0.2214], ["Si", 0.0, 0.0, 0.2214], ["Si", 0.1667, 0.3333, 0.2214], ["Si", 0.3333, 0.6667, 0.2214], ["Si", 0.3333, 0.1667, 0.2214], ["Si", 0.5, 0.5, 0.2214], ["Si", 0.6667, 0.8333, 0.2214], ["Si", 0.5, 1.0, 0.2214], ["Si", 0.6667, 0.3333, 0.2214], ["Si", 0.8333, 0.6667, 0.2214], ["Si", 0.8333, 0.1667, 0.2214], ["C", 0.1667, 0.6667, 0.2352], ["C", 0.3333, 0.0, 0.2352], ["C", 0.1667, 0.1667, 0.2352], ["C", 0.3333, 0.5, 0.2352], ["C", 0.5, 0.8333, 0.2352], ["C", 0.5, 0.3333, 0.2352], ["C", 0.6667, 0.6667, 0.2352], ["C", 0.8333, 0.0, 0.2352], ["C", 0.6667, 0.1667, 0.2352], ["C", 0.8333, 0.5, 0.2352], ["C", 0.0, 0.8333, 0.2352], ["C", 0.0, 0.3333, 0.2352], ["H", 0.1667, 0.6667, 0.2587], ["H", 0.3333, 0.0, 0.2587], ["H", 0.1667, 0.1667, 0.2587], ["H", 0.3333, 0.5, 0.2587], ["H", 0.5, 0.8333, 0.2587], ["H", 0.5, 0.3333, 0.2587], ["H", 0.6667, 0.6667, 0.2587], ["H", 0.8333, 0.0, 0.2587], ["H", 0.6667, 0.1667, 0.2587], ["H", 0.8333, 0.5, 0.2587], ["H", 0.0, 0.8333, 0.2587], ["H", 0.0, 0.3333, 0.2587], ["O", 0.3729, 0.538, 0.7018], ["O", 0.8242, 0.3535, 0.919], ["B", 0.2004, 0.031, 0.7379], ["B", 0.6967, 0.146, 0.7012], ["O", 0.3045, 0.0497, 0.7173], ["B", 0.4994, 0.9972, 0.8321], ["O", 0.178, 0.3249, 0.9615], ["La", 0.9489, 0.16, 0.7514], ["O", 0.7395, 0.5007, 0.8649], ["O", 0.9116, 0.1926, 0.8712], ["O", 0.0702, 0.0208, 0.7309], ["La", 0.4376, 0.117, 0.6718], ["O", 0.6784, 0.9974, 0.7614], ["O", 0.036, 0.5436, 0.6397], ["O", 0.8365, 0.1792, 0.7054], ["O", 0.9572, 0.4733, 0.9631], ["O", 0.0014, 0.9954, 0.6385], ["O", 0.4589, 0.468, 0.6378], ["O", 0.5636, 0.313, 0.7593], ["B", 0.3449, 0.3783, 0.7883], ["O", 0.94, 0.5946, 0.7693], ["O", 0.8392, 0.6871, 0.9642], ["O", 0.7147, 0.4991, 0.7252], ["O", 0.9336, 0.4326, 0.839], ["O", 0.4805, 0.0502, 0.8055], ["B", 0.1537, 0.71, 0.704], ["O", 0.5305, 0.7731, 0.7385], ["B", 0.9284, 0.4648, 0.7626], ["B", 0.3524, 0.5594, 0.8906], ["La", 0.0002, 0.8332, 0.9295], ["O", 0.7724, 0.6405, 0.9074], ["O", 0.4239, 0.7074, 0.8934], ["O", 0.8148, 0.6715, 0.6371], ["B", 0.2815, 0.3934, 0.6987], ["O", 0.7319, 0.7059, 0.682], ["O", 0.9098, 0.0465, 0.8024], ["O", 0.5089, 0.5133, 0.9626], ["B", 0.1817, 0.6794, 0.648], ["La", 0.0905, 0.3488, 0.8344], ["O", 0.6502, 0.8476, 0.966], ["O", 0.2384, 0.7431, 0.7286], ["La", 0.9984, 0.1475, 0.6721], ["La", 0.2517, 0.0322, 0.8181], ["O", 0.4323, 0.4925, 0.8969], ["B", 0.2529, 0.7093, 0.8086], ["B", 0.2308, 0.7517, 0.9498], ["O", 0.1768, 0.8065, 0.6376], ["O", 0.3064, 0.6649, 0.6363], ["B", 0.8251, 0.3863, 0.9478], ["La", 0.756, 0.2822, 0.8703], ["B", 0.6646, 0.8975, 0.74], ["La", 0.8971, 0.6264, 0.819], ["La", 0.8767, 0.7558, 0.7331], ["La", 0.2196, 0.7167, 0.872], ["La", 0.4943, 0.7648, 0.6796], ["La", 0.4144, 0.3079, 0.932], ["B", 0.2772, 0.1993, 0.8773], ["O", 0.8328, 0.1678, 0.9636], ["La", 0.824, 0.9503, 0.8595], ["O", 0.5742, 0.0057, 0.7022], ["B", 0.5521, 0.3438, 0.7881], ["O", 0.6619, 0.2527, 0.6963], ["O", 0.1737, 0.8219, 0.9668], ["O", 0.2272, 0.0062, 0.7668], ["O", 0.0293, 0.4238, 0.7678], ["O", 0.7846, 0.9178, 0.7255], ["O", 0.2596, 0.6069, 0.8257], ["O", 0.4975, 0.985, 0.6402], ["O", 0.6551, 0.4194, 0.8078], ["O", 0.3372, 0.1388, 0.9655], ["O", 0.406, 0.2925, 0.7976], ["B", 0.8294, 0.6158, 0.8833], ["O", 0.0046, 0.0062, 0.963], ["O", 0.3121, 0.6976, 0.963], ["O", 0.4248, 0.2423, 0.8789], ["O", 0.22, 0.696, 0.6789], ["O", 0.9872, 0.8968, 0.8248], ["O", 0.6555, 0.7097, 0.8389], ["O", 0.7994, 0.3564, 0.7502], ["O", 0.8472, 0.9331, 0.9076], ["O", 0.157, 0.3282, 0.7152], ["O", 0.3457, 0.761, 0.7848], ["O", 0.214, 0.4827, 0.8798], ["La", 0.9875, 0.1849, 0.9279], ["O", 0.9729, 0.7056, 0.8753], ["B", 0.7454, 0.7307, 0.6532], ["La", 0.4321, 0.973, 0.7517], ["O", 0.6767, 0.8012, 0.6393], ["O", 0.1984, 0.7504, 0.9214], ["O", 0.1661, 0.7639, 0.8174], ["O", 0.3095, 0.3094, 0.679], ["O", 0.3919, 0.9591, 0.8529], ["La", 0.2742, 0.5544, 0.7494], ["B", 0.6943, 0.3922, 0.7435], ["B", 0.9149, 0.9207, 0.802], ["O", 0.8305, 0.8067, 0.7834], ["O", 0.8517, 0.1725, 0.6397], ["O", 0.1919, 0.1507, 0.9019], ["O", 0.6912, 0.343, 0.9627], ["O", 0.4395, 0.5243, 0.7868], ["O", 0.0144, 0.6812, 0.7027], ["B", 0.3286, 0.3358, 0.6474], ["O", 0.3309, 0.2018, 0.6363], ["La", 0.5122, 0.4621, 0.8476], ["O", 0.6518, 0.3311, 0.6392], ["La", 0.8081, 0.4894, 0.6749], ["La", 0.5868, 0.79, 0.7986], ["La", 0.6148, 0.7179, 0.9271], ["O", 0.1918, 0.3294, 0.6372], ["O", 0.2291, 0.2183, 0.8501], ["O", 0.2016, 0.3177, 0.7842], ["O", 0.6203, 0.9837, 0.8374]]}, "definitions": "The barrier for holes is the channel's valence edge less the insulator's, and that for electrons is the insulator's conduction edge less the channel's. By our own rule, the glass's valence edge passes over one filled level for every 20 anions, which in oxides usually puts it 0.2 to 0.7 eV under the highest, and with nitrogen can put it further. Its conduction edge passes over up to as many empty levels that are spread over fewer than ten atoms.", "run_times": ["r²SCAN and HSE06 on the channel's crystal (8 atoms): 8 s on 16 vCPUs (Intel Xeon).", "melt, quench and vibrations of the glass with PET-MAD, 6 runs (105 atoms): 2,543 to 3,599 s each on 4 vCPUs (AMD EPYC).", "r²SCAN relaxation of the glass in the DFT code, 6 runs (105 atoms): 509 to 1,582 s each on 16 vCPUs (AMD EPYC, Intel Xeon).", "levels of the glass in the DFT code, once with HSE06 and twice with dielectric-dependent PBE0, 6 runs (105 atoms): 310 to 677 s each on 16 vCPUs (AMD EPYC, Intel Xeon).", "melt and quench of the insulator on the channel with PET-MAD, 10 runs (280 atoms): 1,068 to 3,169 s each on 16 vCPUs (AMD EPYC, Intel Xeon).", "r²SCAN relaxation of the stack in the DFT code, 10 runs (376 atoms): 265 to 676 s each on 16 vCPUs (Intel Xeon)."]}